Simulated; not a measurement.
{"formula": "Cu2HgSiSe2.5S1.5", "space_group": "Pmn2_1", "property": "random alloy", "of": {"alloy": "Cu2HgSi(Se1-xSx)4", "x": 0.375}, "method": {"name": "r²SCAN on a special quasirandom cell of 96 atoms, at 0 K and without the entropy of mixing; the gap is HSE06's without spin–orbit coupling, self-consistent on one k-point, plus what a dense mesh adds in the end members, and with degenerate band edges averaged", "program": "The DFT code, and icet 4.0 for the arrangement", "known_error": "In our tests on 80 compounds of Cu or Ag, HSE06 missed the measured gap by 0.35 eV on average, and was usually too narrow; in 15 alloys, mostly of tetrahedral semiconductors, its bowing was 0.2 eV off on average."}, "notes": ["The distances are means over each shared site's 4 nearest atoms.", "S is spread evenly over 3 kinds of site, though real atoms may prefer one.", "The formation energy is relative to fcc Cu, solid Hg, diamond Si, trigonal Se and orthorhombic S₈."], "structure": {"cell": {"a": 7.873, "b": 6.671, "c": 6.469}, "sites": [["Cu", "4b", 0.2525, 0.174, 0], ["Hg", "2a", 0, 0.6507, 0.0038], ["Si", "2a", 0, 0.3209, 0.4936], [{"Se": 0.625, "S": 0.375}, "2a", 0, 0.2883, 0.8401], [{"Se": 0.625, "S": 0.375}, "2a", 0, 0.6463, 0.4085], [{"Se": 0.625, "S": 0.375}, "4b", 0.225, 0.158, 0.3639]], "relaxed_in": "r²SCAN", "starting_structure": "one between the relaxed Cu2HgSiSe4 and Cu2HgSiS4, both begun in the structure of Cu2HgSiSe4, which is a calculated one from the Materials Project"}, "values": {"band_gap_eV": 1.26, "band_gap_with_spin_orbit_eV": null, "gap_type": "direct", "valence_top_at": "Γ", "conduction_bottom_at": "Γ", "bowing_at_this_x_eV": 0.02, "end_members_gaps_in_this_structure_eV": {"Cu2HgSiSe4": 1.05, "Cu2HgSiS4": 1.64}, "mixing_energy_meV_per_atom": 5.6, "interaction_parameter_eV_per_shared_site": 0.048, "formation_energy_eV_per_atom": -0.4, "density_g_per_cm3": 5.88, "volume_Å3_per_atom": 21.24, "volume_above_vegards_law_percent": 0.0, "mean_nearest_neighbour_distances_Å": {"Cu–Se": 2.42, "Cu–S": 2.29, "Hg–Se": 2.67, "Hg–S": 2.62, "Si–Se": 2.3, "Si–S": 2.16}}, "ground_state": {"method": "r²SCAN", "program": "dft", "energy_above_hull_meV_per_atom": 19}, "notes_on_the_results": {"notes": ["The gap with spin–orbit coupling has no value, since an end member's gap in r²SCAN is too narrow for the coupling's change to be told. Taken as it stands, the coupling's change of −0.02 eV would give 1.24 eV.", "Among measured and predicted phases the hull is of Cu2HgSiSe4 (Pmn2_1), Cu5Si2S7 (C2), Hg2SiSe4 (I-4), HgSe (P3_221) and Hg, and lies 13 meV per atom below the end members in this structure, from which the mixing energy is taken.", "The structure is the supercell's average, in Cu2HgSiSe4's symmetry, and the atoms lie up to 0.28 Å from its sites. A learned potential took the relaxation's first steps, and DFT finished it.", "The Cu₅Si₂S₇ on the hull lies 8 meV per atom below a measured form, which is in space group Cc (COD 2107232).", "The HgSe on the hull lies 5 meV per atom below its usual form, which is in space group F-43m (COD 9000047)."]}, "run_times": {"this_property": ["r²SCAN single point, 6 runs (16 atoms): from 11 s (36 k-points, light settings) to 33 s (120 k-points) on 4 vCPUs (AMD EPYC), summing to 2.1 min.", "r²SCAN relaxation (16 atoms, 54 k-points, 5 steps): 11 s on 16 vCPUs (AMD EPYC).", "r²SCAN single point with band energies (16 atoms, 72 k-points, bands at 93 k-points): 20 s on 16 vCPUs (AMD EPYC).", "r²SCAN single point with band energies (16 atoms, 72 k-points, bands at 4 k-points): 22 s on 4 vCPUs (AMD EPYC).", "r²SCAN+SOC single point with band energies, 2 runs (16 atoms, 36 k-points): 23 s (with a search for the band edges over many further k-points) and 37 s (bands at 13 k-points) on 16 vCPUs (AMD EPYC).", "The learned potential PET-MAD, first guess at the structure, which DFT may not use (16 atoms): 18 s on 4 vCPUs (Intel Xeon).", "r²SCAN single point, 5 runs (16 atoms): from 32 s to 55 s (both of those: 48 k-points) on 4 vCPUs (Intel Xeon), summing to 3.4 min.", "r²SCAN relaxation, 2 runs: 11 s (16 atoms, 72 k-points, 5 steps) and 2.2 min (96 atoms, 2×2×2 k-mesh, 4 steps) on 16 vCPUs (Intel Xeon).", "r²SCAN single point with band energies, 2 runs: 18 s (16 atoms, 72 k-points, bands at 95 k-points) and 48 s (96 atoms, 1 k-point, bands at 2 k-points) on 16 vCPUs (Intel Xeon).", "r²SCAN single point with band energies, 3 runs (16 atoms): from 13 s (6 k-points, bands at 3 k-points) to 27 s (72 k-points, bands at 4 k-points) on 4 vCPUs (Intel Xeon), summing to 60 s.", "The learned potential PET-MAD, relaxations of the shaken end members, with the choice of their supercell (96 atoms): 67 s on 4 vCPUs (AMD EPYC).", "HSE06 single point with band energies, 4 runs (16 atoms, bands at 3 k-points): from 28 s (6 k-points) to 1.8 min (54 k-points) on 16 vCPUs (Intel Xeon), summing to 4.3 min.", "icet and the learned potential PET-MAD, search for a special quasirandom structure, and its relaxation to start DFT from (96 atoms): 56 s on 4 vCPUs (AMD EPYC).", "r²SCAN+SOC single point with band energies, 2 runs (16 atoms, 6 k-points, bands at 3 k-points): 42 to 64 s each on 4 vCPUs (Intel Xeon).", "HSE06 single point with unfolded bands (96 atoms, 1 k-point, bands at 2 k-points): 31 min on 32 vCPUs (Intel Xeon).", "Together these used 20 vCPU-hours.", "Of these, the runs added for a random alloy's supercell (methods run: r²SCAN, a learned potential, HSE06, r²SCAN+SOC) used 20 vCPU-hours.", "A calculation may also rest on runs that weren't added for it.", "Its runs, timed or not, include those on its pure end members."]}}